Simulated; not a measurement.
{"formula": "Ca3Pd4Al4", "space_group": "I-43m", "property": "orbital make-up of the electronic states", "method": {"name": "r²SCAN, with Löwdin's projections of the states", "program": "our DFT code", "known_error": "In our tests on 61 crystals, our DFT code and VASP agreed within 0.05 eV on a centre and 1 point on a share nine times in ten, but another choice of orbitals often changes a share by 10 to 60% of itself, and typically moves a centre by 0.1 eV, or by 0.3 for an early metal's d and 0.7 for a metal's p."}, "notes": ["Our DFT code projects the states on free atoms' orbitals, made orthogonal by Löwdin's method, and our own script averages over energy, so counts and shares are approximate.", "A shell's centre is the mean energy of the middle 80% of its filled states, over all its element's atoms, and its marks are the means around their 10% and 90% points. Its count includes its share of the bonds, so a formally empty shell has one too.", "Energies are from the Fermi level, and states are counted down to −12 eV, or −17 for Al 3p. A shell may have gaps between its marks, so its centre is a mean and needn't be a level. Weight in a distant band can pull a mark far out, and the centre too.", "Densities of states are of both spins, and are converged to about 5%, except beside narrow peaks and in dips. Those at the Fermi level are averaged over about 0.1 eV, so beside a steep edge they take in its tail.", "The rest of the states lies in shells that aren't named, such as most elements' outer s, or in no orbital, as between the atoms. Most metals' empty p shells aren't projected on, so their neighbours' counts and shares take in part of that weight.", "The empty d shell of Ca is projected on for the shares, and not for the counts.", "The d shell of Ca is wide enough to take in part of the neighbours' states, so its weight at the Fermi level can be too high."], "values": {"filled_shells": {"Pd 4d": {"electrons_per_atom": 9.5, "centre_eV": -3.42, "lower_mark_eV": -4.6, "upper_mark_eV": -2.5}, "Al 3p": {"electrons_per_atom": 2.4, "centre_eV": -2.85, "lower_mark_eV": -6.4, "upper_mark_eV": -0.4}}, "states_at_the_fermi_level_per_eV_per_atom": 0.49, "mean_states_per_eV_per_atom_in_ranges_from_the_fermi_level": {"−1.5 to 0 eV": 0.39, "−0.3 to 0 eV": 0.4, "0 to 0.3 eV": 0.59, "0 to 1.5 eV": 0.4}, "shares_at_the_fermi_level_percent": {"Al 3p": 54, "Ca 3d": 17, "Pd 4d": 14, "the rest": 15}, "states_at_the_fermi_level_per_eV_per_atom_of_its_element": {"Ca 3d": 0.3, "Pd 4d": 0.19, "Al 3p": 0.73}}, "structure": {"cell": {"a": 7.717}, "sites": [["Ca", "6b", 0, 0.5, 0.5], ["Pd", "8c", 0.1899, 0.1899, 0.1899], ["Al", "8c", 0.3721, 0.3721, 0.3721]], "relaxed_in": "r²SCAN", "starting_structure": "a calculated one from the Alexandria database"}, "ground_state": {"method": "r²SCAN", "program": "our DFT code", "energy_above_hull_meV_per_atom": 73, "magnetic_order": "none"}, "notes_on_the_results": {"notes": ["Within 1.5 eV of the Fermi level the density of states, per eV and atom and averaged over about 0.1 eV, is highest (0.72) at +0.95 eV. It stays above half of that from +0.78 to +1.18 eV. Within 1.5 eV of the Fermi level it is lowest (0.20) at +0.40 eV.", "The remaining notes are on the crystal's structure and ground state.", "Another structure of this formula, one from Alexandria in space group Immm, lies 27 meV per atom below the crystal."]}, "run_times": {"this_property": ["Our DFT code, r²SCAN single point with density of states, 2 runs (11 atoms, 7×7×7 k-mesh, 12×12×12 k-mesh for the density of states): 13 to 18 s each on 16 vCPUs (AMD EPYC).", "Of these, the runs added for the analysis of the shells (methods run: r²SCAN) used 3.5 vCPU-minutes.", "Of these, the runs added for the analysis of the Fermi level (methods run: r²SCAN) used 4.8 vCPU-minutes.", "A calculation may also rest on runs that weren't added for it."]}}